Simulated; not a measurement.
{"formula": "C7H9NO2", "space_group": "P-1", "property": "spin–orbit splittings at the band edges", "method": {"name": "r²SCAN with spin–orbit coupling", "program": "dft", "known_error": "In our tests on 11 semiconductors with no atom heavier than tellurium, r²SCAN's split-off energies were typically 5% under the measured ones (in Carrier and Wei, arXiv:cond-mat/0403409), while its gaps are usually too narrow, and its spin splittings have had only one test against measurement (Sakano et al., arXiv:1205.3005)."}, "notes": ["The bands, and so the gap, were made self-consistent with spin–orbit coupling, with no atom moved.", "The crystal has an inversion, which with time reversal keeps every level twofold, so no band's spins are split.", "Coordinates of k are in the reciprocal axes of the conventional cell.", "The remaining notes are on the crystal's structure and ground state.", "In a crystal of molecules, the gap in r²SCAN+rVV10 was typically 35 to 45% narrower than by G₀W₀ in our tests."], "values": {"r²SCAN_gap_without_the_coupling_eV": 3.91, "r²SCAN_gap_with_the_coupling_eV": 3.91, "valence_top_at": "near k = (−0.17, 0.08, 0.17)", "conduction_bottom_at": "zone-boundary point k = (0.5, 0, 0)", "valence_spin_splitting_meV": 0, "valence_spin_splitting_coefficient_α_eV_Å": 0, "conduction_spin_splitting_meV": 0, "conduction_spin_splitting_coefficient_α_eV_Å": 0}, "structure": {"cell": {"a": 6.735, "b": 6.958, "c": 7.304, "alpha": 79.25, "beta": 79.58, "gamma": 67.28}, "sites": [["C", "2i", 0.0086, 0.4115, 0.2722], ["C", "2i", 0.2505, 0.3175, 0.2279], ["C", "2i", 0.3114, 0.8389, 0.8711], ["C", "2i", 0.3854, 0.7856, 0.2094], ["C", "2i", 0.3864, 0.2564, 0.3676], ["C", "2i", 0.3905, 0.8238, 0.6831], ["C", "2i", 0.4574, 0.7741, 1.0026], ["H", "2i", 0.0378, 0.6238, 0.5774], ["H", "2i", 0.0665, 0.6574, 0.8048], ["H", "2i", 0.0909, 0.7807, 0.24], ["H", "2i", 0.1601, 0.3342, 0.8839], ["H", "2i", 0.1389, 0.9011, 0.9152], ["H", "2i", 0.2784, 0.8744, 0.5785], ["H", "2i", 0.3155, 0.2709, 0.5125], ["H", "2i", 0.4547, 0.6266, 0.2846], ["H", "2i", 0.4583, 0.8819, 0.2549], ["O", "2i", 0.0672, 0.3662, 0.7808], ["O", "2i", 0.16, 0.876, 0.2574], ["N", "2i", 0.3278, 0.3014, 0.0467]], "relaxed_in": "r²SCAN+rVV10", "starting_structure": "a measured one from the Crystallography Open Database"}, "ground_state": {"method": "r²SCAN+rVV10", "program": "dft", "energy_above_hull_meV_per_atom": 190, "magnetic_order": "none"}, "notes_on_the_results": {"notes": ["Without the coupling, neither edge is a threefold level that lies clear of the other bands, so no split-off energy is given.", "The remaining notes are on the crystal's structure and ground state.", "Its volume ends 8% smaller than in the measured structure from which it began. The calculation leaves out thermal and zero-point expansion."]}, "run_times": {"this_property": ["r²SCAN single point, 2 runs (38 atoms): 5 s (36 k-points) and 14 s (144 k-points) on 16 vCPUs (AMD EPYC).", "r²SCAN single point with band energies, 3 runs (38 atoms, 36 k-points): from 6 s (bands at 30 k-points) to 11 s (bands at 126 k-points) on 16 vCPUs (AMD EPYC), summing to 26 s.", "r²SCAN+SOC single point with band energies (38 atoms, 36 k-points, with a search for the band edges over many further k-points): 14 s on 16 vCPUs (AMD EPYC).", "Together these used 16 vCPU-minutes."]}}